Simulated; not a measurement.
{"formula": "HfMnZn4", "space_group": "F-43m", "property": "magnetocrystalline anisotropy and orbital moments", "method": {"name": "r²SCAN with spin–orbit coupling, in the projected form, by second variation, summed by tetrahedra", "program": "dft", "known_error": "On 20 ferromagnetic metals in our tests, given their measured structures and orders, it had the measured easy direction for 16 and the anisotropy constant within a factor of two for 10, but another order can reverse its sign. r²SCAN has no unique form for spins that can tilt. On 60 random magnets with small cells, in the DFT code but with smearing, older PAW data and coarser k-meshes, the spin–orbit part in its multicollinear form, which we trust less, differed from the projected form's by a median of 21%, and had the other sign for 6. In the projected form, second variation came within 10% of self-consistent runs for 56 of the 58 of those that had both."}, "notes": ["In the calculated order, spins are opposed in half of the Mn–Mn pairs at 5.02 Å and in all at 7.10 Å. The real crystal's pattern can be another.", "With so heavy an element, second variation can be a third off a self-consistent result.", "The anisotropy is for 0 K, and includes the dipolar energy. We haven't tested the orbital moments against measurements.", "The remaining notes are on the crystal's structure and ground state.", "r²SCAN can give a metal moments that are too large, or that the real one lacks, and can choose the wrong order."], "caution": "The crystal's structure or ground state is in some doubt; see the notes after the results.", "values": {"anisotropy_constant_MJ_per_m3": 0.17, "anisotropy_energy_meV_per_magnetic_atom": 0.093, "easy_axis": "[1 −1 1]", "direction_is_clear_of_the_k_point_error": false, "orbital_moments_μB": {"spins along [1 −1 1]": {"Hf": -0.07, "Mn": 0.003}, "spins along [110]": {"Hf": -0.024, "Mn": -0.013}}}, "structure": {"cell": {"a": 7.102}, "sites": [["Hf", "4a", 0, 0, 0], ["Mn", "4c", 0.25, 0.25, 0.25], ["Zn", "16e", 0.6248, 0.6248, 0.6248]], "relaxed_in": "r²SCAN", "starting_structure": "a calculated one from the Alexandria database"}, "ground_state": {"method": "r²SCAN", "program": "dft", "energy_above_hull_meV_per_atom": 53, "magnetic_order": "antiferromagnetic"}, "notes_on_the_results": {"notes": ["Spin–orbit coupling is added to the collinear state by second variation. In r²SCAN the spin moments within atomic spheres are Hf ±0.22, Mn ±3.51, Zn ±0.02 μB.", "The easy axis comes out as [1 −1 1]. Spins at right angles to it, along [110], cost 0.093 meV per magnetic atom more, so K = 0.167 MJ/m³, to within about 0.091 from the k-points and how they are summed. K is too near its error, so which direction is easier isn't settled. The order has less symmetry than the crystal, and this is for the domain whose spins are reversed by the shortest step along [101] and kept by that along [011].", "In meV per magnetic atom, the energy along [110] less that along [1 −1 1] is made of +0.106 from spin–orbit coupling in second variation with smearing, +0.005 from removing the smearing and −0.017 from the dipolar fields between the atoms (without a sample's shape). Half the change in each element's spin–orbit energy is Hf −0.031, Mn +0.208, Zn −0.010. That splits what two elements cause together equally between them, and would add up to the first part if second order were exact. Here the shares add up to +0.166, which is far from it, so they are at best a rough guide to which element causes the anisotropy.", "Orbital moments are means over a site's atoms, projected on orthogonalised (Löwdin) atomic orbitals, in second variation, and positive where parallel to the atom's spin.", "The dipolar part is summed over the spin density of the run without spin–orbit coupling. It leaves out each atom's field on itself, taking an atom to be all the points that lie nearest to it.", "In its projected form, r²SCAN sees the spin density only along the direction that is being tested, so a tilt of the spins away from that direction has no exchange field.", "By the DFT code's own check, second variation's spin–orbit part may be off even in sign, through terms of higher order in the coupling or too coarse a k-mesh.", "The finest k-mesh has 2,048 points. The directions' energies are summed on it by tetrahedra, which have no smearing but converge more slowly with the k-mesh. The density, the spin and orbital moments and the elements' shares have a Gaussian smearing of 0.1 eV. The PAW data and the cutoff, of 528 eV, are the defaults of the DFT code.", "The remaining notes are on the crystal's structure and ground state.", "A non-collinear magnetic order, of which none was calculated, is likely to be lower.", "In its magnetic order, a distortion shifts atoms by up to 0.02 Å, which is averaged out in the structure that is given."]}, "run_times": {"this_property": ["r²SCAN single point (12 atoms, 256 k-points, spin-polarised): 53 s on 4 vCPUs (Intel Xeon).", "NumPy and SciPy, dipolar sum over the spin density: 10 s on 4 vCPUs (Intel Xeon).", "r²SCAN single point with force-theorem magnetic anisotropy, continued from the converged state (12 atoms, 256 k-points, 2,048-point k-mesh for the non-self-consistent bands, spin-polarised): 14 min on 4 vCPUs (Intel Xeon).", "Together these used 58 vCPU-minutes."]}}